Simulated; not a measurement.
{"formula": "Li4FeW2SbO12", "space_group": "P1", "property": "band gap", "method": {"name": "HSE06, without phonons or spin–orbit coupling, but for the values that name the coupling", "program": "dft", "known_error": "In our tests on 44 magnetic insulators of 3d metals, HSE06 missed the measured gap, mostly an edge of absorption, by 0.7 eV on average, and was usually too wide."}, "notes": ["Excitations within a partly filled d shell can absorb light far below this gap.", "That is with the moments along c, and is only an estimate, since a magnet's band edges may be other states in the two methods.", "The remaining notes are on the crystal's structure and ground state.", "r²SCAN+U can choose the wrong magnetic order, or give one to a crystal that really has none."], "structure": {"cell": {"a": 5.079, "b": 5.379, "c": 7.397, "alpha": 85.66, "beta": 89.96, "gamma": 89.91}, "sites": [["Li", "1a", 0, 0, 0], ["Li", "1a", 0.0065, 0.0018, 0.5267], ["Li", "1a", 0.5014, 0.3546, 0.9398], ["Li", "1a", 0.508, 0.4728, 0.5271], ["Fe", "1a", 0.0034, 0.4243, 0.728], ["W", "1a", 0.0099, 0.4199, 0.2268], ["W", "1a", 0.5009, 0.9072, 0.7297], ["Sb", "1a", 0.5077, 0.9124, 0.2308], ["O", "1a", 0.1247, 0.3923, 0.9845], ["O", "1a", 0.1883, 0.0954, 0.2888], ["O", "1a", 0.2029, 0.7246, 0.6578], ["O", "1a", 0.3152, 0.2051, 0.6652], ["O", "1a", 0.3195, 0.5902, 0.2898], ["O", "1a", 0.3771, 0.911, 0.9769], ["O", "1a", 0.6394, 0.8947, 0.4777], ["O", "1a", 0.674, 0.5943, 0.7771], ["O", "1a", 0.7061, 0.2131, 0.1497], ["O", "1a", 0.805, 0.087, 0.7789], ["O", "1a", 0.8224, 0.7159, 0.1572], ["O", "1a", 0.8798, 0.3923, 0.4606]], "relaxed_in": "r²SCAN+U (U = 2.5 eV on Fe and 3 eV on W)", "starting_structure": "a calculated one from the Alexandria database"}, "values": {"band_gap_eV": 3.34, "gap_type": null, "least_direct_gap_eV": null, "band_gap_with_spin_orbit_eV": 3.31, "sizes_of_the_largest_moments_within_atomic_spheres_μB": {"Fe": 4.0}}, "ground_state": {"method": "r²SCAN+U", "program": "dft", "energy_above_hull_meV_per_atom": 42, "band_gap_eV": 2.47, "band_gap_with_spin_orbit_eV": 2.44, "magnetic_order": "antiferromagnetic"}, "notes_on_the_results": {"notes": ["Whether the gap is direct is left open, since the calculated cell, of 40 atoms, is nearly 4 copies of a smaller one, whose bands it folds together.", "The gap with spin–orbit coupling is HSE06's, less the 0.03 eV that the coupling takes from the gap in r²SCAN+U on this structure."]}, "run_times": {"this_property": ["HSE06 single point (40 atoms, 16 k-points, spin-polarised): 43 s on 16 vCPUs (AMD EPYC)."]}}